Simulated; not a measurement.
{"formula": "ZnBe2S3", "space_group": "Fdd2", "property": "phonon spectrum", "method": {"name": "harmonic phonons by finite displacements in r²SCAN", "program": "The DFT code for the forces and phonopy 4.13 for the interpolation, with our own scripts for the force constants and sums", "known_error": "In our tests of r²SCAN on insulators without moments, the highest optical frequency at Γ, without any longitudinal shift, was typically 1.3% from the measured one (91 crystals) and the entropy at 298 K 1.2% (62), with nine in ten within about 6 and 4%, but one soft polar mode was 30% too low."}, "notes": ["The force constants are from frozen waves at 5 distinct wavevectors, on a superlattice that is at least 12 Å across.", "The LO–TO splitting is from Born charges and ε∞ found by perturbation theory with r²SCAN.", "The optical frequencies at Γ are without the shift of the longitudinal modes.", "The sums over the modes are given whether or not the crystal survives to each temperature, and leave out anharmonicity and thermal expansion.", "An instability between the calculated wavevectors could be missed, as could a weak one to a uniform strain.", "The Debye temperature is that of a Debye spectrum with the same mean frequency, and can lie far from the usual one, which rests on the sound waves.", "The dispersion's lines are in the reciprocal axes of the conventional cell, and run from Γ up to the wave that doubles the primitive cell. A point with * is interpolated, which is least sure for the lowest branches, and can make a real mode imaginary. At ζ = 0 the longitudinal modes have their shift for that direction.", "Wavevectors q are in the reciprocal axes of the conventional cell. After ≡ comes the shortest equivalent one.", "The remaining notes are on the crystal's structure and ground state.", "The gap in r²SCAN is typically 20 to 30% too narrow, by our tests."], "values": {"has_imaginary_modes": false, "highest_frequency_cm-1": 622, "optical_frequencies_at_gamma_cm-1": [88, 96, 101, 109, 114, 117, 122, 124, 135, 148, 157, 158, 170, 185, 188, 195, 208, 214, 232, 233, 237, 252, 257, 259, 285, 294, 303, 308, 316, 319, 323, 325, 330, 331, 331, 332, 333, 345, 349, 356, 357, 361, 362, 363, 364, 466, 470, 477, 478, 479, 489, 495, 501, 513, 514, 518, 528, 532, 538, 540, 540, 555, 561, 563, 564, 565, 574, 598, 609], "highest_longitudinal_frequency_at_gamma_cm-1": 622, "frequencies_at_zone_boundary_cm-1": {"q = (0, 1, 0)": [53, 53, 70, 70, 99, 99, 104, 104, 113, 113, 125, 125, 149, 149, 171, 171, 179, 179, 192, 192, 225, 225, 244, 244, 253, 253, 287, 287, 298, 298, 304, 304, 324, 324, 326, 326, 331, 331, 335, 335, 345, 345, 356, 356, 360, 360, 366, 366, 468, 468, 479, 479, 481, 481, 500, 500, 513, 513, 529, 529, 536, 536, 549, 549, 556, 556, 570, 570, 577, 577, 618, 618], "q = (1/2, 1/2, 1/2)": [84, 92, 94, 100, 104, 113, 118, 120, 125, 130, 133, 140, 157, 169, 189, 193, 199, 206, 216, 221, 223, 226, 233, 238, 244, 249, 259, 263, 281, 289, 303, 305, 310, 313, 315, 321, 325, 327, 330, 337, 339, 342, 349, 350, 356, 360, 362, 365, 471, 472, 476, 478, 479, 488, 496, 502, 505, 517, 524, 527, 538, 545, 550, 553, 560, 561, 568, 569, 572, 594, 600, 615], "q = (1, 0, 0) ≡ (0, 1, 1)": [96, 96, 100, 100, 105, 105, 112, 112, 117, 117, 132, 132, 164, 164, 177, 177, 197, 197, 210, 210, 211, 211, 232, 232, 258, 258, 259, 259, 277, 277, 297, 297, 310, 310, 322, 322, 325, 325, 332, 332, 347, 347, 355, 355, 357, 357, 366, 366, 469, 469, 474, 474, 484, 484, 496, 496, 502, 502, 518, 518, 554, 554, 564, 564, 574, 574, 588, 588, 593, 593, 604, 604], "q = (0, 0, 1)": [98, 98, 100, 100, 106, 106, 111, 111, 116, 116, 131, 131, 164, 164, 190, 190, 190, 190, 204, 204, 213, 213, 230, 230, 243, 243, 273, 273, 282, 282, 303, 303, 304, 304, 321, 321, 324, 324, 341, 341, 342, 342, 350, 350, 360, 360, 363, 363, 470, 470, 474, 474, 484, 484, 494, 494, 502, 502, 522, 522, 556, 556, 563, 563, 563, 563, 588, 588, 597, 597, 609, 609]}, "dispersion_cm-1": {"(ζ, 0, 0)": {"ζ = 0": [0, 0, 0, 88, 96, 101, 109, 114, 117, 122, 124, 135, 148, 158, 160, 170, 185, 188, 195, 208, 214, 232, 233, 237, 254, 257, 259, 285, 294, 306, 308, 316, 322, 323, 325, 330, 331, 332, 332, 333, 345, 349, 356, 357, 361, 362, 363, 364, 470, 470, 477, 478, 484, 489, 495, 509, 513, 514, 518, 528, 538, 539, 540, 547, 555, 561, 565, 565, 574, 598, 606, 620], "ζ = 1/2*": [73, 95, 97, 107, 112, 112, 119, 121, 123, 127, 135, 146, 164, 165, 186, 188, 197, 204, 207, 209, 217, 229, 234, 242, 244, 253, 258, 276, 280, 291, 295, 300, 307, 310, 317, 319, 327, 330, 333, 336, 340, 344, 346, 354, 354, 362, 363, 364, 465, 475, 477, 480, 483, 490, 495, 500, 507, 516, 520, 523, 542, 545, 549, 554, 558, 562, 565, 566, 574, 596, 605, 612], "ζ = 1": [96, 96, 100, 100, 105, 105, 112, 112, 117, 117, 132, 132, 164, 164, 177, 177, 197, 197, 210, 210, 211, 211, 232, 232, 258, 258, 259, 259, 277, 277, 297, 297, 310, 310, 322, 322, 325, 325, 332, 332, 347, 347, 355, 355, 357, 357, 366, 366, 469, 469, 474, 474, 484, 484, 496, 496, 502, 502, 518, 518, 554, 554, 564, 564, 574, 574, 588, 588, 593, 593, 604, 604]}, "(0, ζ, 0)": {"ζ = 0": [0, 0, 0, 88, 96, 101, 109, 114, 117, 122, 124, 135, 148, 157, 160, 173, 185, 188, 195, 208, 214, 233, 234, 237, 252, 258, 259, 288, 294, 303, 308, 316, 319, 323, 325, 330, 331, 332, 332, 333, 349, 349, 356, 357, 361, 362, 363, 365, 466, 470, 477, 478, 479, 489, 495, 501, 513, 518, 523, 529, 532, 540, 540, 550, 555, 563, 565, 565, 574, 598, 609, 622], "ζ = 1/2*": [27, 37, 57, 75, 93, 102, 107, 109, 115, 120, 122, 133, 148, 154, 164, 175, 181, 188, 194, 196, 217, 227, 232, 251, 253, 259, 266, 287, 296, 301, 307, 313, 320, 322, 326, 328, 330, 332, 333, 335, 346, 348, 356, 357, 360, 361, 364, 366, 467, 469, 478, 479, 479, 486, 497, 501, 512, 516, 525, 532, 532, 537, 545, 549, 556, 560, 565, 568, 572, 590, 613, 621], "ζ = 1": [53, 53, 70, 70, 99, 99, 104, 104, 113, 113, 125, 125, 149, 149, 171, 171, 179, 179, 192, 192, 225, 225, 244, 244, 253, 253, 287, 287, 298, 298, 304, 304, 324, 324, 326, 326, 331, 331, 335, 335, 345, 345, 356, 356, 360, 360, 366, 366, 468, 468, 479, 479, 481, 481, 500, 500, 513, 513, 529, 529, 536, 536, 549, 549, 556, 556, 570, 570, 577, 577, 618, 618]}, "(0, 0, ζ)": {"ζ = 0": [0, 0, 0, 88, 96, 101, 109, 114, 117, 122, 124, 135, 151, 157, 158, 170, 185, 188, 198, 208, 214, 232, 233, 237, 252, 257, 259, 285, 294, 303, 308, 316, 319, 323, 325, 330, 331, 331, 332, 335, 345, 349, 356, 359, 361, 363, 364, 366, 466, 470, 477, 478, 479, 489, 497, 501, 513, 514, 528, 532, 536, 538, 540, 540, 561, 563, 564, 565, 574, 598, 609, 618], "ζ = 1/2*": [65, 70, 90, 93, 99, 101, 103, 108, 121, 122, 125, 132, 157, 160, 171, 175, 184, 185, 201, 213, 213, 217, 231, 237, 243, 264, 266, 282, 289, 296, 299, 308, 312, 313, 321, 325, 326, 330, 332, 337, 342, 348, 354, 355, 358, 359, 364, 369, 464, 472, 473, 479, 481, 482, 496, 501, 506, 508, 526, 527, 544, 546, 552, 556, 564, 569, 572, 580, 584, 600, 601, 615], "ζ = 1": [98, 98, 100, 100, 106, 106, 111, 111, 116, 116, 131, 131, 164, 164, 190, 190, 190, 190, 204, 204, 213, 213, 230, 230, 243, 243, 273, 273, 282, 282, 303, 303, 304, 304, 321, 321, 324, 324, 341, 341, 342, 342, 350, 350, 360, 360, 363, 363, 470, 470, 474, 474, 484, 484, 494, 494, 502, 502, 522, 522, 556, 556, 563, 563, 563, 563, 588, 588, 597, 597, 609, 609]}}, "density_of_states": {"bin_width_cm-1": 40, "percent_of_modes": [0, 1, 10, 6, 7, 8, 5, 10, 15, 3, 0, 6, 9, 8, 8, 3]}, "mean_frequency_cm-1": 335, "mean_frequency_by_element_cm-1": {"Zn": 162, "Be": 487, "S": 292}, "debye_temperature_of_the_mean_frequency_K": 643, "widest_gap_cm-1": 95, "branch_groups": [{"branches": 48, "range_cm-1": [0, 369], "kinetic_energy_percent": {"S": 68, "Zn": 25}}, {"branches": 24, "range_cm-1": [464, 622], "kinetic_energy_percent": {"Be": 85, "S": 15}}], "zero_point_energy_meV_per_atom": 62.3, "vibrational_free_energy_meV_per_atom": {"50 K": 62, "100 K": 61, "200 K": 52, "298 K": 36, "600 K": -51, "1000 K": -223}, "vibrational_entropy_J_per_K_mol_atoms": {"50 K": 1.0, "100 K": 4.4, "200 K": 12.4, "298 K": 19.5, "600 K": 34.8, "1000 K": 47.1}, "isochoric_heat_capacity_J_per_K_mol_atoms": {"50 K": 2.6, "100 K": 7.7, "200 K": 15.7, "298 K": 19.7, "600 K": 23.4, "1000 K": 24.4}, "isochoric_specific_heat_at_298_K_J_per_g_K": 0.658, "mean_on_site_force_constant_N_per_m": {"Zn": 131, "Be": 134, "S": 183}, "rms_displacement_along_one_axis_at_298_K_Å": {"Zn": 0.089, "Be": 0.089, "S": 0.076}, "rms_displacement_along_one_axis_at_0_K_Å": {"Zn": 0.045, "Be": 0.067, "S": 0.047}, "rms_displacement_by_axis_at_298_K_Å": {"Zn": {"a": 0.088, "b": 0.089, "c": 0.091}, "Be": {"a": 0.09, "b": 0.088, "c": 0.088}, "S": {"a": 0.076, "b": 0.075, "c": 0.076}}}, "structure": {"cell": {"a": 7.148, "b": 21.424, "c": 10.031}, "sites": [["Zn", "16b", 0.0017, 0.1696, 0], ["Be", "8a", 0, 0, 0.0005], ["Be", "8a", 0, 0, 0.4999], ["Be", "16b", 0.0009, 0.1656, 0.4991], ["S", "16b", 0.0018, 0.2576, 0.1332], ["S", "16b", 0.0161, 0.4212, 0.6233], ["S", "16b", 0.0162, 0.0825, 0.6174]], "relaxed_in": "r²SCAN", "starting_structure": "a calculated one from the Alexandria database"}, "ground_state": {"method": "r²SCAN", "program": "dft", "energy_above_hull_meV_per_atom": 19, "magnetic_order": "none"}, "notes_on_the_results": {"notes": ["The zone's boundary is listed only where a wave doubles the cell. The softest mode there has 49% of its kinetic energy on S and 42% on Zn, and moves the atoms mostly along a."]}, "run_times": {"this_property": ["r²SCAN single point (24 atoms, 4×4×4 k-mesh): 17 s on 4 vCPUs (AMD EPYC).", "r²SCAN single point, 165 runs: from 9 s (24 atoms, 4×4×4 k-mesh) to 86 s (48 atoms, 32 k-points) on 16 vCPUs, summing to 68 min.", "r²SCAN DFPT permittivity and Born charges with their ground state (24 atoms, 32 k-points, further k-points of its own for the field's response): 39 s on 16 vCPUs (AMD EPYC).", "phonopy, phonon spectrum and thermal properties from given force constants (24 atoms): 7 s on 4 vCPUs (AMD EPYC).", "phonopy, phonon density of states from given force constants (24 atoms): 4 s on 4 vCPUs (AMD EPYC).", "phonopy, phonon dispersion from given force constants (24 atoms): 2 s on 4 vCPUs (AMD EPYC).", "Together these used 18 vCPU-hours."]}}